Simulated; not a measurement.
{"formula": "Sr2Pt4In3Ge", "space_group": "P-4m2", "property": "optical response and colour of a metal", "method": {"name": "r²SCAN", "program": "dft", "known_error": "In our tests on 21 metals, its reflectance near 633 nm missed the measured one by 4 percentage points in the median, but by 19 to 28 in copper, TiN and AuAl₂, and in an earlier test by 38 in VN."}, "notes": ["The spectrum is that of independent particles, without local fields or spin–orbit coupling. The free electrons' damping isn't calculated, but taken as 0.1 eV. The transitions between bands are smeared by 0.1 eV, and their lifetimes, which would smooth peaks and dips, are left out.", "A reflectance is a flat surface's at normal incidence, and the colour is that of its mirror reflection in daylight. They and ε are means over polarisations. The film is free-standing and has that mean ε, and the sunlight is AM1.5G. The sphere is far smaller than the wavelength, and a value for a range is a mean over photon energy.", "The lowest plasmon is taken as the first energy at which ε₁ rises through zero with an ε₂ under 2, or under 5 if that zero is sharp. The strongest peak of energy loss can lie far higher. Over 8 eV ε₁ often grazes zero, so the plasmon can be many eV wide, and another zero could have counted. Its energy hasn't been tested against measurement."], "structure": {"cell": {"a": 4.715, "c": 10.177}, "sites": [["Sr", "2g", 0, 0.5, 0.2431], ["Pt", "1a", 0, 0, 0], ["Pt", "1b", 0.5, 0.5, 0], ["Pt", "2g", 0, 0.5, 0.6132], ["In", "1c", 0.5, 0.5, 0.5], ["In", "2g", 0, 0.5, 0.8739], ["Ge", "1d", 0, 0, 0.5]], "relaxed_in": "r²SCAN", "starting_structure": "a calculated one from the Alexandria database"}, "values": {"unscreened_plasma_energy_of_free_electrons_eV": 4.27, "least_unscreened_plasma_energy_over_polarisations_eV": 2.8, "polarisation_of_plasmon_and_onset": "across c", "lowest_plasmon_eV": 11.12, "interband_onset_eV": null, "reflectance_percent": {"450 nm": 51, "550 nm": 63, "633 nm": 67, "650 nm": 66}, "permittivity_at_633_nm": {"ε1": -11, "ε2": 15}, "interband_ε2": {"0.5 eV": 91, "0.75 eV": 46, "1 eV": 37, "1.25 eV": 30, "1.5 eV": 20, "2 eV": 14, "3 eV": 6.8, "5 eV": 5.3}, "plasmonic_quality_−ε1/ε2_at_633_nm": 0.74, "colour_CIELAB": {"L*": 83, "a*": 0, "b*": 11, "C*": 11}, "sunlight_absorbed_by_an_opaque_piece_percent": 34, "daylight_through_a_10_nm_film_percent": 36, "width_of_hyperbolic_range_eV": 0.0, "absorption_of_a_small_sphere_in_water_um2_per_um3": {"400 to 700 nm": 28, "700 to 1350 nm": 4.8}, "mean_interband_ε2_from_800_to_2500_nm": 40}, "ground_state": {"method": "r²SCAN", "program": "dft", "energy_above_hull_meV_per_atom": 67, "magnetic_order": "none"}, "notes_on_the_results": {"notes": ["The free electrons' plasma energy is 4.27 eV (4.8 across c and 2.8 along c). The plasmon is given for light polarised across c, where the crystal conducts best. That polarisation's ε₁ first rises through zero at 4.39 eV, but with an ε₂ of 4.5 that is too damped to count as a plasmon. With such a loss a zero counts only if its width is under a fifth of its energy, and this one's width is 3.57 eV. The lowest zero that is sharp, or has little loss, is the plasmon at 11.12 eV.", "Up to 8 eV, the mean ε₂ of the transitions between bands has a local peak of 6.9 at 5.5 eV. For light polarised across c, the ε₂ of the transitions between bands is already over 1 at 0.3 eV, the lowest energy that is looked at, so no onset is given. A clear window, in which it stays under 1 just above the plasmon, is looked for only where the plasmon lies under 5 eV.", "At 633 nm, depending on the polarisation, it reflects 69% across c and 62% along c, a contrast of 8 points by the unrounded values.", "Between 0.5 and 5 eV, a small sphere of it in water absorbs with its most prominent peak at 4.04 eV, where its cross-section for each volume is 68 μm² per μm³ and ε is −1.3 + 4.7i for the polarisation that absorbs most. The sphere's plasmon needs ε₁ near −3.5 and a small ε₂.", "From 3.53 eV to 4.39 eV, ε₁ is negative for one polarisation and positive for another, and that is the widest of several such stretches. But to count as hyperbolic it has to be larger in size than ε₂ in both, and no such range is 0.05 eV wide. Within that stretch it comes nearest at 4.18 eV, where ε is −0.75 + 4.4i across c and 0.89 + 5.1i along c."]}, "run_times": {"this_property": ["r²SCAN single point with independent-particle optics (10 atoms, 294 k-points, 147-point k-mesh for the optics, 170 bands, k·p interpolation between the k-points): 2.7 min on 4 vCPUs (AMD EPYC)."]}}